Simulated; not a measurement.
{"material": "amorphous SiO₂/largely crystalline HfO₂ with an oxide layer of 50% B and 50% Zr", "family": "dipole layers between amorphous silica and largely crystalline hafnia", "design": {"dopant": "B", "codopant": "Zr", "share": 50}, "added_cations_1e14_per_cm2": {"B": 3.63, "Zr": 3.63}, "method": "Learned potentials made this structure. NEP89 quenched the two films, and PET-MAD relaxed them, and then, with every mass set to 25 u, melted the middle of the stack at 5000 K, held it at 3200 K for 4.5 ps, cooled it to 1400 K in 9 ps and then to 100 K, and relaxed it. r²SCAN at 500 eV (PAW, Γ point, dipole correction) then relaxed it for up to 12 steps, towards 0.12 eV/Å. Atoms tagged 0 stayed where the potentials put them, and those tagged 2 moved as one body. The undoped stacks' and crystalline oxides' values were calculated beforehand in the DFT code, with the same PAW files. A threshold shift is the vacuum step of a blank, which is the same stack with a layer of HfO₂, less this stack's.", "check_against_measurements": "This method missed its check: for six elements, differences between mean shifts were 0.32 V off, where 0.25 was allowed and predicting no change gives 0.44. That supports a large change's direction, and not its size. The other quantities are unchecked. No measured shift was compared for B. No measured shift was compared for Zr.", "limits": "There is no silicon channel, gate metal or fixed charge, and the layer was put at the interface by hand. The potentials have no explicit long-range electrostatics. PET-MAD's energies favour large dipoles more than r²SCAN's do, so it probably exaggerates differences between layers. The slab's free faces can set its gap. The melt's height is fixed by an assumed volume for each oxide, which the added thickness mostly repeats.", "note": "This is one small glass. Its step scatters from glass to glass by 0.6 to 1.2 V, depending on the layer, so only the mean of many is a prediction. A state's shares are as the DFT code divides it among the atoms, and another division would give other shares.", "zero_of_the_shifts": "The blank only adds HfO₂ to HfO₂, which should shift nothing, yet its vacuum step lies 0.26 ± 0.05 V from that of the stack with no layer, for an unknown cause. So the zero of these shifts is unsure by about that much, and those from the blank were mostly more negative than the measured ones. This layer's mean shift is negative from the blank and positive from the stack with no layer, so the calculation doesn't show which way it moves a threshold.", "threshold_shift_of_all_cells_V": {"mean": -0.126, "standard_error": 0.064, "cells": 127, "mean_from_the_stack_with_no_layer": 0.138}, "r2SCAN": {"vacuum_step_hafnia_less_silica_eV": -0.963, "slab_gap_eV": 4.446, "highest_filled_state_shares": {"O": 0.95, "Si": 0.0, "Hf": 0.05, "B": 0.0, "Zr": 0.0}, "lowest_empty_state_shares": {"O": 0.37, "Si": 0.0, "Hf": 0.44, "B": 0.0, "Zr": 0.18}, "threshold_shift_V": -0.139, "largest_force_left_eV_per_angstrom": 0.139, "dopants": {"B": {"effective_coordination_number": 2.96, "oxygen_bond_angstrom": 1.374, "share_of_its_oxygens_on_Si": 0.45, "share_of_its_oxygens_on_Hf": 0.36}, "Zr": {"effective_coordination_number": 4.81, "oxygen_bond_angstrom": 2.051, "share_of_its_oxygens_on_Si": 0.42, "share_of_its_oxygens_on_Hf": 0.47}}, "Si_O_Si_bridges": 41, "oxygens_on_one_Si": 14, "O_O_bonds": 0}, "structure_from_the_learned_potentials": {"cell_angstrom": [10.5, 10.5, 29.0], "elements": "O Si O Si O O Si Si O Si O Si O O O O Si O O O O Si Si O O O Si O O O O O Si O O O O Si O O O O Si O O Si Si Si O O O Si O O Si O O O O O O Si Si O O O O O Si Si Si Si O O O O O Hf O Hf O Hf O O O O Hf O O O Hf O O O Hf Hf O O O O O Hf O O O Hf O O O O O Hf Hf Hf Hf Hf Hf O O Hf O O O O Hf Hf O Hf O O Hf O Hf O O O O Hf Hf Hf O O O O O B O O Zr O O O O O Zr B O O O Zr O O B Zr O B", "tags": "1100011110000011101010000110011010101000100101000000110010011111111111001212111211112212122112111112212212221221121221222122121222221111221212111111111111111111111111", "positions_angstrom": [[4.592, 1.454, 14.148], [6.795, 1.144, 10.668], [5.775, 4.204, 5.588], [0.482, 7.724, 6.231], [7.397, 4.171, 7.598], [2.773, 3.234, 9.838], [5.293, 0.346, 13.145], [1.078, 8.803, 12.024], [5.071, 4.576, 10.178], [7.151, 4.893, 6.151], [1.87, 5.605, 8.467], [2.647, 4.184, 8.477], [4.549, 8.046, 6.489], [10.038, 4.964, 7.463], [6.818, 2.423, 9.658], [7.558, 5.496, 10.005], [6.013, 5.881, 9.845], [0.224, 9.252, 5.687], [8.068, 8.065, 10.13], [6.677, 8.81, 7.602], [3.878, 0.509, 9.794], [1.114, 0.074, 6.14], [10.056, 5.0, 5.832], [2.691, 8.866, 8.392], [0.391, 0.531, 7.508], [5.46, 6.65, 11.246], [2.778, 1.687, 10.319], [0.072, 7.45, 7.807], [1.223, 1.496, 5.358], [10.158, 5.897, 9.971], [0.132, 1.995, 12.239], [8.544, 4.627, 5.327], [2.647, 9.895, 9.636], [0.797, 4.043, 5.351], [2.698, 1.707, 11.945], [3.434, 2.932, 5.642], [6.805, 10.298, 9.751], [5.918, 7.465, 7.12], [4.088, 4.281, 7.742], [10.306, 6.548, 5.349], [1.748, 7.722, 12.99], [8.363, 1.619, 7.693], [0.286, 5.98, 8.487], [9.214, 3.688, 10.928], [2.669, 10.062, 6.193], [6.081, 6.813, 14.983], [9.507, 0.617, 8.315], [7.537, 9.067, 8.948], [5.611, 6.534, 8.412], [2.092, 7.518, 6.179], [8.942, 9.605, 8.42], [4.738, 3.371, 6.545], [8.1, 1.377, 11.64], [9.749, 1.355, 9.743], [7.131, 2.637, 8.082], [1.788, 3.089, 7.605], [7.363, 6.96, 13.947], [5.706, 2.26, 7.316], [6.842, 6.506, 6.183], [5.502, 4.216, 12.794], [1.583, 0.629, 9.826], [9.458, 2.111, 11.135], [4.729, 5.083, 11.702], [3.296, 5.635, 12.07], [8.801, 5.922, 12.331], [2.312, 8.88, 10.89], [4.408, 9.535, 12.87], [1.119, 10.178, 12.93], [1.443, 1.318, 12.901], [8.924, 5.267, 10.852], [1.808, 2.898, 5.967], [3.081, 8.616, 6.827], [2.015, 10.012, 16.074], [2.012, 8.977, 23.669], [9.036, 10.17, 16.359], [5.512, 8.975, 23.665], [8.933, 8.065, 19.819], [0.173, 6.802, 19.543], [9.04, 5.476, 20.028], [3.763, 2.578, 23.231], [7.122, 9.941, 18.149], [3.827, 1.4, 19.599], [5.656, 7.768, 19.137], [7.582, 1.907, 17.677], [3.765, 4.047, 21.84], [7.264, 4.046, 21.849], [6.953, 1.24, 19.421], [2.021, 6.534, 23.613], [2.01, 7.803, 19.686], [0.262, 4.05, 21.852], [7.262, 2.573, 23.236], [0.36, 0.127, 18.138], [3.565, 7.96, 17.767], [9.012, 6.533, 23.62], [3.878, 6.561, 19.362], [0.4, 1.442, 19.608], [5.562, 5.481, 19.993], [0.406, 5.636, 17.724], [2.164, 2.583, 19.722], [2.016, 3.726, 23.661], [7.266, 1.321, 21.649], [5.296, 9.053, 17.557], [3.77, 6.576, 21.655], [0.254, 1.324, 21.654], [1.924, 5.346, 19.965], [5.515, 5.165, 22.137], [0.26, 9.296, 21.855], [7.265, 6.574, 21.658], [0.168, 8.162, 17.885], [3.761, 9.296, 21.848], [9.01, 3.725, 23.669], [7.32, 0.811, 16.1], [1.499, 4.058, 18.452], [3.764, 7.827, 23.242], [2.001, 9.288, 18.268], [0.262, 7.829, 23.248], [9.012, 5.166, 22.145], [2.047, 0.02, 20.018], [5.513, 1.282, 23.601], [7.262, 7.826, 23.245], [3.761, 1.321, 21.649], [8.198, 6.84, 17.616], [7.264, 9.293, 21.851], [5.514, 6.532, 23.614], [0.138, 9.915, 15.111], [0.261, 2.578, 23.239], [5.398, 0.034, 20.027], [5.513, 10.409, 22.132], [0.264, 6.576, 21.663], [9.01, 8.977, 23.673], [2.011, 10.413, 22.138], [5.51, 3.724, 23.662], [7.365, 6.603, 19.52], [5.61, 1.136, 11.754], [7.325, 2.411, 14.935], [3.582, 0.213, 17.93], [2.01, 1.286, 23.606], [9.01, 10.413, 22.139], [9.121, 9.503, 18.374], [2.015, 5.166, 22.139], [3.533, 4.83, 17.842], [9.008, 1.283, 23.612], [8.985, 0.422, 19.919], [4.595, 3.141, 16.258], [6.145, 5.284, 15.504], [8.72, 8.595, 11.26], [1.713, 1.552, 14.468], [10.349, 3.015, 18.641], [3.723, 7.611, 12.609], [10.408, 8.042, 15.193], [6.063, 7.951, 16.136], [5.364, 0.215, 16.246], [10.108, 8.573, 11.377], [9.151, 10.377, 13.817], [9.704, 6.592, 16.368], [8.444, 6.131, 13.668], [5.4, 2.492, 19.295], [2.528, 2.842, 17.05], [6.781, 10.43, 13.832], [3.354, 1.083, 15.87], [9.142, 5.598, 14.706], [7.895, 9.174, 12.163], [7.999, 10.022, 13.246], [5.803, 3.53, 14.654], [4.697, 7.004, 14.151], [3.654, 3.706, 17.059]]}, "structure_after_r2SCAN": {"cell_angstrom": [10.5, 10.5, 29.0], "elements": "O Si O Si O O Si Si O Si O Si O O O O Si O O O O Si Si O O O Si O O O O O Si O O O O Si O O O O Si O O Si Si Si O O O Si O O Si O O O O O O Si Si O O O O O Si Si Si Si O O O O O Hf O Hf O Hf O O O O Hf O O O Hf O O O Hf Hf O O O O O Hf O O O Hf O O O O O Hf Hf Hf Hf Hf Hf O O Hf O O O O Hf Hf O Hf O O Hf O Hf O O O O Hf Hf Hf O O O O O B O O Zr O O O O O Zr B O O O Zr O O B Zr O B", "tags": "1100011110000011101010000110011010101000100101000000110010011111111111001212111211112212122112111112212212221221121221222122121222221111221212111111111111111111111111", "positions_angstrom": [[4.449, 1.111, 14.053], [6.784, 1.116, 10.664], [5.775, 4.204, 5.588], [0.482, 7.724, 6.231], [7.397, 4.171, 7.598], [2.762, 3.217, 9.826], [5.211, 0.107, 13.022], [0.996, 8.797, 11.954], [5.104, 4.48, 10.06], [7.151, 4.893, 6.151], [1.87, 5.605, 8.467], [2.647, 4.184, 8.477], [4.549, 8.046, 6.489], [10.038, 4.964, 7.463], [6.817, 2.392, 9.656], [7.562, 5.44, 9.91], [6.016, 5.819, 9.811], [0.224, 9.252, 5.687], [8.024, 7.991, 10.06], [6.677, 8.81, 7.602], [3.853, 0.498, 9.804], [1.114, 0.074, 6.14], [10.056, 5.0, 5.832], [2.691, 8.866, 8.392], [0.391, 0.531, 7.508], [5.432, 6.511, 11.222], [2.738, 1.671, 10.314], [0.072, 7.45, 7.807], [1.223, 1.496, 5.358], [10.154, 5.869, 9.964], [0.065, 2.006, 12.279], [8.544, 4.627, 5.327], [2.626, 9.886, 9.636], [0.797, 4.043, 5.351], [2.624, 1.711, 11.926], [3.434, 2.932, 5.642], [6.803, 10.273, 9.755], [5.918, 7.465, 7.12], [4.088, 4.281, 7.742], [10.306, 6.548, 5.349], [1.59, 7.658, 12.907], [8.363, 1.619, 7.693], [0.286, 5.98, 8.487], [9.171, 3.663, 10.931], [2.669, 10.062, 6.193], [5.806, 6.516, 14.874], [9.507, 0.617, 8.315], [7.537, 9.067, 8.948], [5.611, 6.534, 8.412], [2.092, 7.518, 6.179], [8.942, 9.605, 8.42], [4.738, 3.371, 6.545], [8.076, 1.328, 11.646], [9.734, 1.346, 9.751], [7.131, 2.637, 8.082], [1.788, 3.089, 7.605], [7.134, 6.742, 13.909], [5.706, 2.26, 7.316], [6.842, 6.506, 6.183], [5.253, 4.027, 12.675], [1.553, 0.613, 9.804], [9.422, 2.089, 11.15], [4.627, 4.962, 11.55], [3.158, 5.541, 11.74], [8.663, 5.967, 12.224], [2.244, 8.825, 10.831], [4.376, 9.295, 12.66], [1.059, 10.175, 12.785], [1.374, 1.28, 12.887], [8.895, 5.235, 10.798], [1.808, 2.898, 5.967], [3.081, 8.616, 6.827], [1.714, 9.631, 15.771], [1.504, 8.343, 23.424], [8.388, 9.53, 16.228], [5.004, 8.341, 23.42], [8.465, 7.427, 19.69], [-0.291, 6.15, 19.337], [8.54, 4.824, 19.76], [3.255, 1.943, 22.986], [6.64, 9.391, 18.116], [3.286, 0.872, 19.341], [5.194, 7.189, 18.971], [7.228, 1.401, 17.624], [3.257, 3.413, 21.595], [6.756, 3.412, 21.604], [6.453, 0.666, 19.261], [1.513, 5.9, 23.368], [1.574, 7.178, 19.481], [-0.246, 3.416, 21.607], [6.753, 1.939, 22.99], [-0.115, -0.505, 17.697], [3.137, 7.397, 17.564], [8.503, 5.899, 23.375], [3.452, 6.004, 19.143], [-0.114, 0.776, 19.3], [5.098, 4.866, 19.748], [-0.036, 5.005, 17.514], [1.574, 1.99, 19.659], [1.508, 3.091, 23.416], [6.758, 0.686, 21.404], [4.826, 8.618, 17.504], [3.262, 5.941, 21.409], [-0.254, 0.69, 21.409], [1.36, 4.717, 19.763], [5.007, 4.53, 21.892], [-0.248, 8.661, 21.61], [6.757, 5.939, 21.413], [-0.257, 7.547, 17.74], [3.253, 8.661, 21.603], [8.502, 3.09, 23.424], [6.923, 0.441, 15.969], [1.08, 3.42, 18.27], [3.255, 7.192, 22.996], [1.567, 8.642, 18.075], [-0.246, 7.194, 23.003], [8.504, 4.531, 21.899], [1.494, -0.594, 19.736], [5.005, 0.647, 23.356], [6.754, 7.191, 23.0], [3.253, 0.686, 21.404], [7.822, 6.467, 17.424], [6.756, 8.658, 21.605], [5.006, 5.897, 23.369], [-0.285, 9.486, 15.305], [-0.248, 1.943, 22.994], [4.839, -0.547, 19.778], [5.005, 9.775, 21.886], [-0.244, 5.942, 21.418], [8.502, 8.342, 23.428], [1.502, 9.778, 21.892], [5.002, 3.089, 23.416], [6.898, 5.986, 19.304], [5.591, 1.028, 11.736], [7.01, 2.121, 14.912], [3.157, -0.446, 17.759], [1.502, 0.651, 23.36], [8.502, 9.778, 21.893], [8.573, 8.804, 18.192], [1.507, 4.532, 21.894], [3.103, 4.36, 17.7], [8.5, 0.648, 23.367], [8.552, -0.228, 19.685], [4.214, 2.857, 16.026], [5.883, 4.98, 15.378], [8.681, 8.489, 11.199], [1.717, 1.536, 14.432], [9.981, 2.314, 18.206], [3.538, 7.436, 12.47], [10.064, 7.613, 15.1], [5.674, 7.62, 16.038], [5.018, -0.171, 16.183], [10.053, 8.537, 11.269], [9.065, 10.179, 13.829], [9.339, 6.094, 16.196], [8.201, 5.933, 13.541], [4.891, 1.914, 19.067], [2.477, 2.135, 17.255], [6.674, 10.18, 13.77], [3.095, 0.65, 15.723], [8.811, 5.178, 14.493], [7.843, 9.005, 12.128], [7.922, 9.81, 13.228], [5.512, 3.235, 14.508], [4.456, 6.694, 13.983], [3.39, 3.214, 17.013]]}, "run_times": ["melt and quench of 2 cells with the learned potential PET-MAD, 64 runs (166 atoms): 2,030 to 6,661 s each on 4 vCPUs (AMD EPYC, Intel Xeon).", "r²SCAN relaxation, 127 runs (166 atoms): 93 to 760 s each on 16 vCPUs (AMD EPYC, Intel Xeon).", "HSE06 single point, 4 runs (166 atoms): 392 to 608 s each on 16 vCPUs (AMD EPYC)."]}